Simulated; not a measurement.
{"material": "amorphous Nb₀.₇Si₀.₃O₂.₃₅ on GaN", "family": "amorphous insulators on GaN and silicon carbide", "design": {"channel": "GaN", "host": "Nb", "guest": "Si", "share": 0.3, "nitrogen": 0}, "what": "one cell of amorphous Nb₀.₇Si₀.₃O₂.₃₅", "formula": "Nb22O73Si9", "method": "Quenched from the melt with the learned potential PET-MAD, which also gave the vibrations, and relaxed with its cell in r²SCAN (our DFT code). The gap with vibrations is from one snapshot, so its difference from the gap at rest is noisy. A gap is at Γ. It passes over one filled level for every 20 anions, and up to as many empty ones that are spread over fewer than ten atoms. The number of empty levels that are passed over is 4 in r²SCAN, 4 in HSE06, and in dielectric-dependent PBE0 4 at rest and 3 in the snapshot. So those four gaps may not all end on the same level. With 3 empty levels passed over in each, and the same filled ones, the gaps would be 3.65, 4.71, 6.15 and 5.82 eV. Our DFT code is version 0.2.0, and VASP is version 6.6.1, in our patched build r10. PET-MAD gives forces in two ways, as the gradient of its energy and by a quicker direct prediction, which needn't agree with it. This cell was quenched with the gradient, and the glasses in the method's own check against measurements with the direct forces. The optical permittivity is from r²SCAN in VASP.", "check_against_measurements": {"summary": "Barriers for holes were compared with 18 photoemission values from three groups, mostly of simple oxides on GaN. A change of insulator within one group's values was 0.63 eV off, against 1.03 eV for predicting no change, but among the metal oxides alone it was hardly better than predicting no change. Barriers for electrons failed the same check (1.6 eV off, no better than no change), and oxynitrides, the interface's own dipole and the other properties are unchecked.", "properties": {"barrier for holes": {"bar": "missed, with an error in a change of 0.63 eV, where 0.5 was allowed and predicting no change gives 1.03", "least_change_taken_as_resolved": "0.65 eV"}}, "failed": {"barrier for electrons": "an error in a change of 1.63 eV, against a bar of 0.50 and 1.60 for predicting no change"}}, "known_limit": "Against 12 measured cases on GaN and SiC, ten of this method's conduction edges were within about 0.8 eV, as often high as low. MgO's was about 3 eV too low, and that of an oxide of Al and Ti 1.5 eV too high. So a change in the barrier for electrons between insulators was no better than predicting none.", "caveats": ["By our own rule, a cell is partly crystallised if its cations' strongest Bragg peak is over half a perfect crystal's. Glassy ones have 0.15 to 0.4 of it, and some lie between.", "The hybrid's gaps of these glasses can miss those of real films by about 2 eV either way. Silica's is 9.9 eV against a measured 8.9 (Afanas'ev and Stesmans, 2000), and MgO's barriers on GaN are 2.3 eV for holes and 0.1 for electrons, against a measured 1.2 and 2.8 (Supardan and colleagues, 2019)."], "quench_ps": 13.8, "partly_crystallised": false, "density_g_cm3": 3.211, "optical_permittivity_zz": 3.1, "gap_ev": {"r2scan": 3.806, "hse06": 4.859, "dielectric_dependent_pbe0": 6.3, "dielectric_dependent_pbe0_with_vibrations": 5.821}, "cations": {"Nb": {"anions_around": 5.182, "median_bond_angstrom": 1.929}, "Si": {"anions_around": 4.0, "median_bond_angstrom": 1.621}}, "largest_force_left_ev_angstrom": 0.044, "structure_from_learned_potential": {"lattice_angstrom": [[12.428, 0.0, 0.0], [0.0, 12.428, 0.0], [0.0, 0.0, 12.428]], "sites_fractional": [["O", 0.2389, 0.9959, 0.1625], ["Nb", 0.5136, 0.4015, 0.3645], ["Nb", 0.4093, 0.7943, 0.4111], ["Nb", 0.8215, 0.6384, 0.3159], ["O", 0.1993, 0.2887, 0.0617], ["O", 0.0548, 0.3865, 0.1993], ["O", 0.1621, 0.5501, 0.2787], ["Nb", 0.9982, 0.9496, 0.6236], ["Nb", 0.0107, 0.3311, 0.7495], ["O", 0.4639, 0.5528, 0.667], ["O", 0.5793, 0.5714, 0.0885], ["O", 0.3812, 0.3525, 0.6887], ["Nb", 0.2891, 0.199, 0.3787], ["Si", 0.0523, 0.4831, 0.2853], ["O", 0.4723, 0.717, 0.5246], ["O", 0.8262, 0.7441, 0.2072], ["O", 0.277, 0.2301, 0.5276], ["O", 0.635, 0.3639, 0.0318], ["Nb", 0.4464, 0.5212, 0.1295], ["O", 0.3867, 0.4105, 0.055], ["Si", 0.5724, 0.297, 0.9431], ["Nb", 0.4877, 0.0288, 0.6823], ["O", 0.0656, 0.6166, 0.0365], ["O", 0.8194, 0.9519, 0.091], ["O", 0.6544, 0.2015, 0.9107], ["O", 0.9129, 0.0178, 0.5417], ["O", 0.1409, 0.2893, 0.6818], ["O", 0.1374, 0.8848, 0.3466], ["O", 0.4789, 0.9063, 0.7545], ["Nb", 0.5711, 0.8319, 0.8923], ["O", 0.3889, 0.3241, 0.3774], ["O", 0.5417, 0.3888, 0.8469], ["Si", 0.5232, 0.602, 0.562], ["O", 0.6577, 0.1021, 0.3415], ["O", 0.4346, 0.789, 0.9498], ["O", 0.6204, 0.9833, 0.9047], ["O", 0.2682, 0.2172, 0.8413], ["Nb", 0.8067, 0.8075, 0.0668], ["O", 0.951, 0.5649, 0.2771], ["O", 0.0354, 0.4342, 0.8362], ["O", 0.543, 0.4167, 0.2203], ["O", 0.804, 0.5339, 0.0688], ["Si", 0.919, 0.0897, 0.8459], ["O", 0.9452, 0.0732, 0.9707], ["O", 0.303, 0.4215, 0.8654], ["O", 0.2769, 0.7024, 0.4143], ["Nb", 0.6993, 0.4684, 0.1306], ["O", 0.3574, 0.1022, 0.6868], ["O", 0.2139, 0.7565, 0.193], ["Nb", 0.2754, 0.6516, 0.274], ["O", 0.6473, 0.6261, 0.5852], ["O", 0.0194, 0.5952, 0.6053], ["Si", 0.1196, 0.2777, 0.1673], ["O", 0.9562, 0.8001, 0.621], ["O", 0.354, 0.6361, 0.0782], ["O", 0.0974, 0.8508, 0.0424], ["O", 0.7641, 0.358, 0.2232], ["O", 0.4543, 0.2406, 0.9652], ["O", 0.4146, 0.5963, 0.8804], ["Nb", 0.3108, 0.3028, 0.9598], ["O", 0.9902, 0.0145, 0.7647], ["O", 0.0342, 0.1852, 0.1424], ["O", 0.8529, 0.2634, 0.4124], ["O", 0.0467, 0.4371, 0.4111], ["O", 0.1362, 0.9492, 0.5557], ["Nb", 0.7562, 0.2402, 0.3167], ["Si", 0.1956, 0.9513, 0.4384], ["Nb", 0.2865, 0.2424, 0.6826], ["Si", 0.67, 0.0882, 0.8495], ["O", 0.5289, 0.0329, 0.5361], ["O", 0.7996, 0.7324, 0.4362], ["Nb", 0.1426, 0.8992, 0.1844], ["O", 0.4131, 0.1154, 0.3367], ["O", 0.2329, 0.7142, 0.9171], ["Nb", 0.7583, 0.7298, 0.5872], ["O", 0.514, 0.5168, 0.4647], ["Nb", 0.9563, 0.4819, 0.5243], ["O", 0.7937, 0.0692, 0.8183], ["O", 0.9239, 0.3801, 0.6308], ["O", 0.037, 0.7013, 0.7979], ["Nb", 0.0762, 0.7257, 0.9541], ["O", 0.2042, 0.0766, 0.4021], ["O", 0.7054, 0.5629, 0.2752], ["Nb", 0.9255, 0.0732, 0.1255], ["O", 0.5285, 0.8953, 0.362], ["O", 0.8431, 0.6572, 0.6973], ["O", 0.9441, 0.2153, 0.8201], ["O", 0.8393, 0.5308, 0.461], ["O", 0.3827, 0.5324, 0.2688], ["O", 0.8242, 0.1437, 0.2089], ["Si", 0.3516, 0.6886, 0.9561], ["O", 0.6223, 0.3078, 0.3952], ["O", 0.9091, 0.7703, 0.9714], ["O", 0.4183, 0.7401, 0.2769], ["Nb", 0.5348, 0.0401, 0.3868], ["Si", 0.9703, 0.6861, 0.6911], ["Nb", 0.4309, 0.4747, 0.7935], ["O", 0.6678, 0.7928, 0.0104], ["O", 0.7098, 0.8565, 0.6153], ["O", 0.3221, 0.9134, 0.4564], ["O", 0.2007, 0.255, 0.27], ["O", 0.5984, 0.1096, 0.7394], ["O", 0.6212, 0.7453, 0.7975], ["O", 0.0033, 0.977, 0.2031]]}, "structure_after_r2scan": {"lattice_angstrom": [[12.171, 0.218, 0.112], [0.218, 12.781, 0.018], [0.112, 0.018, 11.523]], "sites_fractional": [["O", 0.2066, 0.9551, 0.102], ["Nb", 0.4999, 0.407, 0.3844], ["Nb", 0.4073, 0.801, 0.4248], ["Nb", 0.8375, 0.6275, 0.2706], ["O", 0.2247, 0.2493, 0.0627], ["O", 0.0864, 0.3867, 0.1683], ["O", 0.1952, 0.5337, 0.2747], ["Nb", 0.9677, 0.9025, 0.6108], ["Nb", 0.9779, 0.2933, 0.7553], ["O", 0.5159, 0.5721, 0.7007], ["O", 0.5784, 0.5655, 0.087], ["O", 0.3699, 0.4171, 0.6579], ["Nb", 0.2657, 0.215, 0.4294], ["Si", 0.0785, 0.4797, 0.2632], ["O", 0.4882, 0.7148, 0.5292], ["O", 0.8222, 0.7411, 0.1663], ["O", 0.1994, 0.3078, 0.5473], ["O", 0.6631, 0.3794, 0.0234], ["Nb", 0.4497, 0.5175, 0.1406], ["O", 0.3757, 0.415, 0.0557], ["Si", 0.594, 0.3014, 0.9505], ["Nb", 0.4362, 0.0904, 0.7213], ["O", 0.053, 0.5973, 0.9928], ["O", 0.8331, 0.9628, 0.0512], ["O", 0.6815, 0.2078, 0.9191], ["O", 0.9116, 0.9887, 0.5147], ["O", 0.1354, 0.289, 0.7695], ["O", 0.1476, 0.9205, 0.3448], ["O", 0.4159, 0.9761, 0.8036], ["Nb", 0.5489, 0.8682, 0.8979], ["O", 0.376, 0.3319, 0.4083], ["O", 0.5324, 0.3779, 0.8494], ["Si", 0.5574, 0.6117, 0.5722], ["O", 0.6403, 0.104, 0.3677], ["O", 0.4349, 0.7774, 0.9544], ["O", 0.5931, 0.0113, 0.9374], ["O", 0.3492, 0.2032, 0.8218], ["Nb", 0.8234, 0.8206, 0.0272], ["O", 0.9853, 0.5717, 0.249], ["O", 0.916, 0.3447, 0.8769], ["O", 0.5419, 0.4066, 0.2226], ["O", 0.8253, 0.5356, 0.1136], ["Si", 0.9015, 0.0634, 0.8174], ["O", 0.9419, 0.1026, 0.9423], ["O", 0.2992, 0.3914, 0.8522], ["O", 0.2758, 0.7103, 0.4332], ["Nb", 0.7068, 0.4638, 0.1513], ["O", 0.3421, 0.1822, 0.6103], ["O", 0.1734, 0.7461, 0.2149], ["Nb", 0.2746, 0.6606, 0.2814], ["O", 0.6842, 0.6408, 0.5792], ["O", 0.1021, 0.5595, 0.5816], ["Si", 0.1281, 0.2648, 0.1662], ["O", 0.0025, 0.7486, 0.5508], ["O", 0.3461, 0.6374, 0.1012], ["O", 0.0194, 0.8201, 0.0652], ["O", 0.7633, 0.3541, 0.2438], ["O", 0.4864, 0.2435, 0.0072], ["O", 0.3749, 0.589, 0.8864], ["Nb", 0.341, 0.2929, 0.9698], ["O", 0.9624, 0.9585, 0.7674], ["O", 0.029, 0.1908, 0.1396], ["O", 0.8398, 0.2255, 0.4317], ["O", 0.0516, 0.4242, 0.3897], ["O", 0.1224, 0.9243, 0.5775], ["Nb", 0.739, 0.2263, 0.332], ["Si", 0.1913, 0.9619, 0.4655], ["Nb", 0.2736, 0.3005, 0.6939], ["Si", 0.6572, 0.0955, 0.8615], ["O", 0.5021, 0.0369, 0.5777], ["O", 0.8212, 0.7362, 0.3926], ["Nb", 0.1106, 0.8914, 0.1827], ["O", 0.3941, 0.127, 0.3734], ["O", 0.2212, 0.7401, 0.9458], ["Nb", 0.8224, 0.6993, 0.5501], ["O", 0.5373, 0.5128, 0.4905], ["Nb", 0.9826, 0.4809, 0.5226], ["O", 0.7706, 0.0458, 0.8114], ["O", 0.9377, 0.3758, 0.6219], ["O", 0.0806, 0.703, 0.7634], ["Nb", 0.0614, 0.72, 0.9369], ["O", 0.1938, 0.0907, 0.4652], ["O", 0.7037, 0.5632, 0.2894], ["Nb", 0.9162, 0.0874, 0.1098], ["O", 0.518, 0.9038, 0.375], ["O", 0.915, 0.6014, 0.6531], ["O", 0.9298, 0.1585, 0.7276], ["O", 0.8724, 0.5515, 0.4449], ["O", 0.4086, 0.5436, 0.2974], ["O", 0.7997, 0.1484, 0.1927], ["Si", 0.3409, 0.6925, 0.9698], ["O", 0.6101, 0.31, 0.4125], ["O", 0.8987, 0.7586, 0.9045], ["O", 0.4056, 0.7575, 0.2745], ["Nb", 0.5143, 0.0435, 0.418], ["Si", 0.0363, 0.6587, 0.6466], ["Nb", 0.4321, 0.481, 0.7897], ["O", 0.6753, 0.8142, 0.9836], ["O", 0.8206, 0.821, 0.6284], ["O", 0.3199, 0.919, 0.4803], ["O", 0.192, 0.2416, 0.2892], ["O", 0.5732, 0.1371, 0.7591], ["O", 0.5888, 0.8322, 0.7613], ["O", 0.9859, 0.9925, 0.204]]}, "run_times": ["r²SCAN and HSE06 on the channel's crystal in our DFT code (4 atoms): 11 s on 16 vCPUs (Intel Xeon).", "melt and quench of the insulator on the channel with PET-MAD, 10 runs (291 atoms): 692 to 1,938 s each on 16 vCPUs (AMD EPYC, Intel Xeon).", "r²SCAN relaxation of the stack in our DFT code, 10 runs (381 atoms): 486 to 2,155 s each on 16 vCPUs (AMD EPYC, Intel Xeon).", "melt, quench and vibrations of the glass with PET-MAD, on its energy's gradient, 6 runs (104 atoms): 2,928 to 3,468 s each on 4 vCPUs (AMD EPYC, Intel Xeon).", "r²SCAN relaxation of the glass in our DFT code, 6 runs (104 atoms): 152 to 930 s each on 16 vCPUs (AMD EPYC, Intel Xeon).", "levels of the glass in our DFT code, once with HSE06 and twice with dielectric-dependent PBE0, 6 runs (104 atoms): 268 to 694 s each on 16 vCPUs (AMD EPYC, Intel Xeon)."]}